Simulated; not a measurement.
{"formula": "CsNa8B21O36", "space_group": "I-4", "property": "point defect", "of": {"defect": "F on O's site", "site": ["O", "8g", 0.1034, 0.7909, 0.9629]}, "method": {"name": "HSE06 supercell at one k-point, with the atoms held where r²SCAN left them after a search in PBEsol, and corrected for its size", "program": "VASP 6.6.1, with our DFT code for the band gap and the permittivities, and pydefect 0.10.1 for the correction"}, "notes": ["The remaining notes are on the crystal's structure and ground state.", "The gap in r²SCAN is typically 20 to 30% too narrow, by our tests."], "caution": "Some of these results are doubtful; see the notes after them.", "values": {"host_band_gap_eV": 6.55, "stable_charges": [1, -1], "transition_levels": [{"charges": "+1/-1", "above_valence_band_eV": 4.94, "below_conduction_band_eV": 1.61}]}, "structure": {"cell": {"a": 15.045, "c": 6.599}, "sites": [["Cs", "2a", 0, 0, 0], ["Na", "8g", 0.1025, 0.3925, 0.9528], ["Na", "8g", 0.1734, 0.2119, 0.262], ["B", "2c", 0, 0.5, 0.25], ["B", "8g", 0.0177, 0.7851, 0.4811], ["B", "8g", 0.0463, 0.7374, 0.8413], ["B", "8g", 0.0878, 0.6135, 0.0722], ["B", "8g", 0.1044, 0.2131, 0.7226], ["B", "8g", 0.1182, 0.7688, 0.1728], ["O", "8g", 0.0258, 0.4225, 0.3735], ["O", "8g", 0.0414, 0.8021, 0.2892], ["O", "8g", 0.0501, 0.2436, 0.8709], ["O", "8g", 0.0559, 0.6407, 0.8878], ["O", "8g", 0.0708, 0.1952, 0.5305], ["O", "8g", 0.0722, 0.7503, 0.626], ["O", "8g", 0.1034, 0.7909, 0.9629], ["O", "8g", 0.1286, 0.6708, 0.2031], ["O", "8g", 0.193, 0.2024, 0.7541]], "relaxed_in": "r²SCAN", "starting_structure": "a calculated one from the Open Quantum Materials Database"}, "ground_state": {"method": "r²SCAN", "program": "our DFT code", "energy_above_hull_meV_per_atom": 0, "magnetic_order": "none"}, "notes_on_the_results": {"notes": ["Charges from +1 to −1 were calculated, in a supercell of 132 atoms whose images lie 11.1 Å apart. There, at one mean-value k-point, away from Γ, VASP relaxed 14 defect structures with PBEsol, and then, with r²SCAN, the best at each charge that the defect held. A relaxation stops, often at its first step in the second functional, once it is predicted to gain under 4 meV more in the first or 8 meV in the second, and that gain is counted. One that runs out of steps may have up to 50 meV left. The size correction (after Kumagai and Oba) uses a static permittivity of 7.7 to 8.4 by axis. Of three sites it is on the one that is lowest at a charge of +1, by 0.32 and 1.61 eV in PBEsol. Its other charges were started only there, and on another site its levels may differ. Of the nine sites that O has, only three were calculated.", "VASP then ran HSE06 on three of the defect's structures and on the perfect cell, with the atoms held. Those are the states that were stable in r²SCAN or might become so, and the hybrid hasn't tested any other charge. The valence-band top is the perfect cell's highest level, moved by r²SCAN's step from its k-point to the true top, and the gap of 6.6 eV is HSE06's by our DFT code.", "As the Fermi level rises through the gap, the defect's charge goes from +1 to −1. (+1/−1) lies 4.94 eV above the valence-band top and 1.61 eV below the conduction-band bottom. It takes more than one electron at once (negative U), and there the charge 0 lies 0.96 eV higher.", "Counting from the valence-band top, the study from r²SCAN's energies, in the same gap, has (+1/−1) at 4.93 eV.", "At a charge of +1, it has 2 B at 1.56 to 1.76 Å and 1 Na at 2.32 Å, where O had 2 B at 1.43 Å and 1 Na at 2.27 Å. At a charge of −1, it has 1 B at 1.51 Å, where O had 2 B at 1.43 Å (of which 2 B are now 3.32 to 4.49 Å away), and lies 3.4 Å off the site, and one Cs atom has moved 0.7 Å towards the defect's site.", "At a charge of −1 it has moved so far that it is really an interstitial beside a vacancy. Only the nearest neighbours are listed, so longer bonds may be left out.", "HSE06 often makes so wide a gap too narrow, by a few tenths of an eV or, in the widest, by over 2 eV, so levels may lie further from one edge or both than is given, and one just inside the true gap may be missed."], "on_the_method": {"known_error": "Twenty donors' levels were 0.13 eV from measured ones on average, but the eight deeper than 0.1 eV were 0.3 off and the worst 1.2."}}, "run_times": {"this_property": ["Our DFT code, r²SCAN single point (66 atoms, 24 k-points): 8 s on 16 vCPUs (AMD EPYC).", "Our DFT code, HSE06 single point (66 atoms, 3×3×3 k-mesh): 4.5 min on 32 vCPUs (Intel Xeon).", "Our DFT code, r²SCAN single point with band energies (66 atoms, 24 k-points, bands at 4 k-points): 14 s on 16 vCPUs (AMD EPYC).", "Our DFT code, r²SCAN DFPT Γ-point phonons, permittivity and Born charges with their ground state (66 atoms, 24 k-points): 1.9 h on 16 vCPUs (AMD EPYC).", "pydefect, finite-size charge corrections, 15 runs: 2 to 4 s each on 4 vCPUs, summing to 46 s.", "Its runs, timed or not, include those on the perfect crystal, and the semilocal search for the defect's structures."]}}